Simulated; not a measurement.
{"formula": "Ca6S5", "space_group": "C2/m", "property": "lattice thermal conductivity", "of": {"temperature_K": 600}, "method": {"name": "the phonons' Boltzmann equation with three-phonon, four-phonon and isotope scattering, and wave-like tunnelling between branches, on forces from r²SCAN+rVV10", "program": "The DFT code, phono3py 4.13 and FourPhonon 1.3, with our own scripts for the force constants", "known_error": "In our test of r²SCAN near 300 K on 44 crystals that are bonded in three dimensions, it lay typically 13% above single crystals' measured values and 50% above polycrystals', and one in ten was off by a factor of 2."}, "notes": ["The conductivity is a mean over directions, for the perfect lattice as it is at 0 K, whether or not that survives to this temperature.", "The force constants were fitted to the forces in 128 randomly displaced supercells, with Born charges found by perturbation theory with r²SCAN.", "The strongest bonds set the cubic forces' share, which says little of a loosely held atom.", "The carriers' medians are weighted by the heat that each mode carries, and that of the free path needn't be the product of the other two. These medians follow whichever modes still carry the heat, so more scattering can raise them.", "Branches are counted from the lowest at each wavevector.", "The phonons' mesh has 810 wavevectors, and a listed mode's share of the heat is that of all its equivalent wavevectors together. The modes nearest Γ also stand for the longer waves that the mesh misses, so their shares, and those of the lowest frequencies, depend on the mesh. The four-phonon rates are sampled at random, so the lifetime and share of a mode that is scattered mostly that way can be far off.", "Tunnelling between branches is in the conductivity, and is left out of the shares of the heat and of the medians.", "This cell is nearly made up of copies of a smaller one, whose branches it folds together, so tunnelling's share isn't settled. In our test, on structures that a learned potential relaxed and with its forces, practically pure MgO, Si and AlN in cells of 16 to 64 atoms got 11 to 25% less conductivity than in their own cells, and up to 22% of it counted as tunnelling, against under 1%.", "An element's sites are numbered in the order in which the structure lists them.", "Wavevectors q are in the reciprocal axes of the conventional cell."], "caution": "The crystal's structure or ground state is in some doubt; see the notes after the results.", "structure": {"cell": {"a": 6.927, "b": 11.999, "c": 6.929, "beta": 109.49}, "sites": [["Ca", "4i", 0.2511, 0, 0.7496], ["Ca", "8j", 0.249, 0.334, 0.749], ["S", "2a", 0, 0, 0], ["S", "4g", 0, 0.3328, 0], ["S", "4h", 0, 0.1665, 0.5]], "relaxed_in": "r²SCAN+rVV10", "starting_structure": "a calculated one from the Alexandria database"}, "values": {"conductivity_W_per_m_K": 5.5, "conductivity_by_axis_W_per_m_K": {"a": 5.6, "b": 5.3, "c": 5.7}, "principal_conductivities_W_per_m_K": [5.3, 5.3, 5.8], "isotopically_pure_conductivity_W_per_m_K": 5.6, "conductivity_in_100_nm_grains_W_per_m_K": 4.0, "conductivity_by_axis_within_one_100_nm_grain_W_per_m_K": {"a": 4.1, "b": 3.8, "c": 4.1}, "frequency_below_which_heat_is_carried_in_100_nm_grains_cm-1": {"50%": 102, "90%": 192}, "percent_of_heat_by_the_lowest_three_branches_in_100_nm_grains": 59, "lattice_thermal_diffusivity_mm2_per_s": 3.3, "isochoric_heat_capacity_MJ_per_m3_K": 1.64, "heat_carriers": {"median_free_path_nm": 22, "median_speed_km_per_s": 3.2, "median_lifetime_ps": 6.5, "percent_of_heat_capacity_that_carries_half_the_heat": 2.0}, "frequency_below_which_heat_is_carried_cm-1": {"50%": 82, "90%": 180}, "percent_of_heat_by_frequency_cm-1": {"0 to 25": 8, "25 to 50": 19, "50 to 75": 16, "75 to 100": 18, "100 to 125": 12, "125 to 150": 10, "150 to 175": 6, "175 to 200": 6, "200 to 225": 2, "over 225": 3}, "percent_of_heat_by_branch": {"1": 35, "2": 15, "3": 19, "4": 3, "5": 3, "6": 3, "7 to 33": 22}, "modes_that_carry_the_most_heat": [{"branch": 1, "at": "q = (0, 1/5, 0)", "equivalent_wavevectors": 2, "frequency_cm-1": 20, "speed_km_per_s": 3.6, "lifetime_ps": 160, "percent_of_heat": 2.9}, {"branch": 1, "at": "q = (1/9, 0, −1/9)", "equivalent_wavevectors": 2, "frequency_cm-1": 24, "speed_km_per_s": 3.6, "lifetime_ps": 120, "percent_of_heat": 2.2}, {"branch": 2, "at": "q = (1/9, 0, −1/9)", "equivalent_wavevectors": 2, "frequency_cm-1": 24, "speed_km_per_s": 3.6, "lifetime_ps": 120, "percent_of_heat": 2.2}, {"branch": 1, "at": "q = (0, 1/5, 1/9)", "equivalent_wavevectors": 4, "frequency_cm-1": 29, "speed_km_per_s": 3.6, "lifetime_ps": 71, "percent_of_heat": 2.1}, {"branch": 3, "at": "q = (0, 0, 1/9)", "equivalent_wavevectors": 2, "frequency_cm-1": 36, "speed_km_per_s": 6.2, "lifetime_ps": 40, "percent_of_heat": 2.0}, {"branch": 1, "at": "q = (1/9, 1/5, 0)", "equivalent_wavevectors": 4, "frequency_cm-1": 29, "speed_km_per_s": 3.6, "lifetime_ps": 67, "percent_of_heat": 2.0}, {"branch": 3, "at": "q = (1/9, 0, 0)", "equivalent_wavevectors": 2, "frequency_cm-1": 35, "speed_km_per_s": 6.2, "lifetime_ps": 37, "percent_of_heat": 1.9}, {"branch": 1, "at": "q = (1/9, 1/5, 1/9)", "equivalent_wavevectors": 4, "frequency_cm-1": 38, "speed_km_per_s": 3.4, "lifetime_ps": 54, "percent_of_heat": 1.2}], "heat_capacity_weighted_anharmonic_linewidth_percent_of_frequency": 1.8, "cubic_forces_at_classical_thermal_displacements_percent_of_harmonic": 25, "four_phonon_percent_of_heat_carrying_phonons_scattering": 17, "tunnelling_percent_of_conductivity": null}, "ground_state": {"method": "r²SCAN+rVV10", "program": "dft", "energy_above_hull_meV_per_atom": 44, "magnetic_order": "none"}, "notes_on_the_results": {"notes": ["The direction of the lowest principal value lies 32° from the normal to b and c.", "The conductivity would be 30% higher without four-phonon scattering, and 1% lower in the relaxation-time approximation.", "Our own correction for the longest sound waves, which phono3py's mesh samples poorly, gives 9% of the conductivity.", "The grains' walls are taken to scatter every phonon. The conductivity in grains includes 0.42 W/(m K) of tunnelling, which was calculated again with the walls' scattering added to the modes' widths. The values by axis within one grain include tunnelling.", "Tunnelling isn't calculated again for the mean values without four-phonon scattering and with one isotope of each element, but is held at 0.42 W/(m K).", "By the fitted force constants, the lowest optical mode at Γ is 130 cm⁻¹, with 89% of its kinetic energy on Ca (89% on Ca2) and 11% on S (11% on S2); and the lowest mode of the waves that double the cell, at q = (0, 0, 1/2), is 86 cm⁻¹, moving the atoms mostly along a, with 69% of its kinetic energy on Ca (35% on Ca1 and 34% on Ca2) and 31% on S (17% on S2 and 14% on S1). A mode can be low because its atoms are heavy, so these shares needn't show which atom is held most loosely.", "A separate calculation of its harmonic spectrum, by frozen waves, found no imaginary mode at its own wavevectors.", "The remaining notes are on the crystal's structure and ground state.", "In r²SCAN+rVV10, a gap as narrow as this crystal's is often half the real one, or less."]}, "run_times": {"this_property": ["Drawing of randomly displaced supercells: 2 s on 4 vCPUs (AMD EPYC).", "r²SCAN+rVV10 single point, 132 runs: from 11 s (33 atoms, 16 k-points) to 59 s (55 atoms, 24 k-points) on 16 vCPUs, summing to 52 min.", "r²SCAN DFPT permittivity and Born charges with their ground state (11 atoms, 160 k-points, further k-points of its own for the field's response): 53 s on 16 vCPUs (AMD EPYC).", "phono3py and FourPhonon, phonon Boltzmann transport with three-phonon scattering and randomly sampled four-phonon processes, after a fit of force constants to given forces (11 atoms, 810 three-phonon q-points): 5.4 min on 16 vCPUs (Intel Xeon).", "Together these used 15 vCPU-hours."]}}